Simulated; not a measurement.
{"formula": "Sc6IrPt5", "space_group": "Cmmm", "property": "relaxed structure and formation energy", "method": {"name": "r²SCAN", "program": "our DFT code", "known_error": "On alloys and other crystals with few anions or none in our tests, it missed measured formation enthalpies by 0.05 eV per atom and volumes by 1.5% on average. Its competing phases and elements may have used any of our builds. Put on one zero, their energies agreed within 0.13 meV per atom in nine of ten, but about one magnetic run in fifty ended in another state."}, "notes": ["The values with spin–orbit coupling rest on a further run, with no atom moved. All the others leave it out. In our tests on six compounds, our DFT code and VASP differed by 0.01 eV per atom on average in the coupling's effect on the formation energy.", "The hull is built from a list of measured and predicted phases of these elements, in the same method. Most of those were relaxed by a learned potential and then loosely by DFT, which in a few left the potential's cell as it was.", "In our tests the cohesive energies of 22 transition metals missed by 0.4 eV per atom on average, and a compound carries its elements' errors in proportion.", "The states at the Fermi level are averaged over about 0.1 eV.", "A label such as Sc1 counts that element's sites, in the structure's order.", "The formation energy is relative to hcp Sc (ferromagnetic in r²SCAN, unlike the real metal; the moments lower that metal by about 40 meV per Sc atom), fcc Ir and fcc Pt."], "values": {"formation_energy_eV_per_atom": -1.264, "energy_above_hull_meV_per_atom": 22, "cohesive_energy_eV_per_atom": 6.24, "band_gap_eV": 0.0, "states_at_fermi_level_per_eV_per_atom": 0.51, "unenhanced_sommerfeld_coefficient_mJ_per_K2_per_mol_of_atoms": 1.2, "density_g_per_cm3": 11.34, "volume_Å3_per_atom": 17.53, "magnetic_order": "none", "formation_energy_with_spin_orbit_eV_per_atom": -1.237, "band_gap_with_spin_orbit_eV": 0.0, "states_at_fermi_level_with_spin_orbit_per_eV_per_atom": 0.52, "dimensions_of_bonding": 3, "is_polar": false, "nearest_neighbours_Å": {"Sc–Pt": 2.8, "Sc–Ir": 2.81}, "neighbours": {"Sc1": "6 Pt (2 at 2.80, 2 at 2.84 and 2 at 2.86 Å), 2 Ir at 2.83 Å and 6 Sc (1 at 3.23, 4 at 3.27 and 1 at 3.28 Å)", "Sc2": "1 Ir at 2.81 Å, 7 Pt at 2.82 to 2.87 Å and 6 Sc (1 at 3.23, 3 at 3.27 and 2 at 3.31 Å)", "Ir": "8 Sc (4 at 2.81 and 4 at 2.83 Å) and 6 Pt (2 at 3.25 and 4 at 3.26 Å)", "Pt1": "8 Sc (4 at 2.82 and 4 at 2.84 Å), 2 Ir at 3.25 Å and 4 Pt at 3.30 Å", "Pt2": "8 Sc (2 at 2.80, 4 at 2.83 and 2 at 2.87 Å), 4 Pt (2 at 3.25 and 2 at 3.32 Å) and 2 Ir at 3.26 Å", "Pt3": "8 Sc (6 at 2.84 and 2 at 2.86 Å) and 6 Pt (4 at 3.25 and 2 at 3.30 Å)"}, "lowest_mixture_of_other_formulas": [{"formula": "ScPt", "space_group": "Cmcm", "share_of_atoms": 0.833, "formation_energy_eV_per_atom": -1.32, "structure_is_from": "OQMD"}, {"formula": "ScIr", "space_group": "Pm-3m", "share_of_atoms": 0.167, "formation_energy_eV_per_atom": -1.122, "structure_is_from": "the Materials Project"}], "energy_above_that_mixture_meV_per_atom": 22}, "structure": {"cell": {"a": 4.643, "b": 13.929, "c": 6.507}, "sites": [["Sc", "4k", 0, 0, 0.2479], ["Sc", "8n", 0, 0.3348, 0.2484], ["Ir", "2b", 0.5, 0, 0], ["Pt", "2c", 0.5, 0, 0.5], ["Pt", "4i", 0, 0.1647, 0], ["Pt", "4j", 0, 0.1682, 0.5]], "relaxed_in": "r²SCAN", "before_relaxation": {"source": "a calculated one from the Alexandria database", "space_group": "P2/m", "cell": {"a": 4.678, "b": 6.514, "c": 7.353, "beta": 107.54}, "sites": [["Sc", "2i", 0, 0.2472, 0], ["Sc", "4o", 0.3369, 0.2481, 0.6708], ["Ir", "1d", 0.5, 0, 0], ["Pt", "1e", 0.5, 0.5, 0], ["Pt", "2m", 0.1638, 0, 0.3319], ["Pt", "2n", 0.1661, 0.5, 0.3352]]}}, "notes_on_the_results": {"notes": ["DFT reaches this structure both by itself and after a learned potential has taken the relaxation's first steps. No distortion of lower symmetry was looked for, except any that an order of spins or orbitals brings, so the crystal may be unstable against one.", "The crystal's relaxation began in space group P2/m with 12 atoms in the primitive cell, and ended within 0.03 Å of the higher symmetry of space group Cmmm.", "The ScPt in the mixture lies 15 meV per atom below a measured form, which is in space group Pm-3m (COD 1523662).", "No other structure of this formula was found to lie lower.", "No lower state came from starting with parallel spins."]}, "run_times": {"relaxation_and_ground_state": ["The learned potential PET-MAD, first guess at the structure, which DFT may not use (12 atoms): 18 s on 4 vCPUs (AMD EPYC).", "Our DFT code, r²SCAN single point, 3 runs (12 atoms): from 17 s (48 k-points, spin-polarised) to 22 s (144 k-points, light settings) on 4 vCPUs (AMD EPYC), summing to 57 s.", "Our DFT code, r²SCAN single point, 2 runs (12 atoms, 144 k-points, spin-polarised, light settings): 11 to 12 s each on 16 vCPUs (AMD EPYC).", "Our DFT code, r²SCAN relaxation, 3 runs (12 atoms): from 11 s (72 k-points, 7 steps) to 36 s (200 k-points, 11 steps) on 16 vCPUs (AMD EPYC), summing to 71 s.", "Our DFT code, r²SCAN single point with band energies (12 atoms, 192 k-points, bands at 320 k-points): 17 s on 16 vCPUs (AMD EPYC).", "Our DFT code, r²SCAN single point with density of states (12 atoms, 96 k-points, 768-point k-mesh for the density of states): 16 s on 16 vCPUs (AMD EPYC).", "Our DFT code, r²SCAN+SOC single point with density of states (12 atoms, 96 k-points, 768-point k-mesh for the density of states): 54 s on 16 vCPUs (AMD EPYC).", "Together these used 53 vCPU-minutes."]}}